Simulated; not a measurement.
{"formula": "Lu2Ti2O7", "space_group": "Fd-3m", "property": "surface energy and band edges", "of": {"face": "(3 3 1)", "terminations": ["O, with O at 0.10 Å and Lu3TiO4 at 0.39 Å beneath it as cut", "2 O, with O at 0.39 Å beneath it as cut"]}, "method": {"name": "r²SCAN on a slab", "program": "dft"}, "notes": ["The cut parts a slightly buckled plane of atoms, and a face that ends in the whole plane can have very different values.", "The cut breaks 11.0 Lu–O (2.16 to 2.44 Å) and 8.3 Ti–O (1.95 Å) bonds per nm², for the two new faces together.", "The slab's two sides differ, so its energy and stress are their means, and any pair of numbers is in the order of the terminations.", "The slab is bare and stoichiometric. A learned potential (PET-OMat) chose its cut.", "The remaining notes are on the crystal's structure and ground state.", "A real form can lie above another if it is made at high pressure or temperature. DFT can also misrank two forms, as r²SCAN puts rutile above anatase, and hcp Co above bcc.", "In a wide-gap oxide of Ti, V, Nb, Ta, Mo or W, the gap in r²SCAN is typically 0 to 15% below the measured edge of absorption, by our tests."], "caution": "Some of these results are doubtful; see the notes after them.", "structure": {"origin_choice": 2, "cell": {"a": 9.999}, "sites": [["Lu", "16c", 0, 0, 0], ["Ti", "16d", 0.5, 0.5, 0.5], ["O", "8a", 0.125, 0.125, 0.125], ["O", "48f", 0.4179, 0.125, 0.125]], "relaxed_in": "r²SCAN", "starting_structure": "a calculated one from the Materials Project", "slab": {"atoms": 176, "thickness_A": 18.4, "surface_cell": {"a": 7.07, "b": 15.81, "gamma": 77.1}}}, "values": {"mean_surface_energy_J_per_m2": null, "ionisation_energy_eV": null, "electron_affinity_eV": null}, "ground_state": {"method": "r²SCAN", "program": "dft", "energy_above_hull_meV_per_atom": 19, "magnetic_order": "none"}, "notes_on_the_results": {"notes": ["As cut, the slab has an electric field inside, from a polar cut or from charge that passes between its sides, and it wasn't relaxed. Another termination of this face needn't have one. Such a field tilts a slab's levels, and makes its energy depend on its thickness. So its figures are unreliable, and none is given as a value.", "The remaining notes are on the crystal's structure and ground state.", "The crystal lies 19 meV per atom above another structure of this formula, one built by analogy with a form of Tb₂Ti₂O₇, in space group P2_1."], "on_the_method": {"known_error": "None applies, since it gives no value."}}, "run_times": {"this_property": ["The learned potential PET-OMat, first guess at the structure, which DFT may not use (22 atoms): 11 s on 4 vCPUs (AMD EPYC).", "The learned potential PET-OMat, screening and relaxations of candidate slabs, 6 runs: from 2.2 min (at most 128 atoms, 1 face) to 10 min (at most 200 atoms, 1 face) on 16 vCPUs, summing to 29 min.", "r²SCAN single point, 19 runs: from 21 s (22 atoms, 99 k-points) to 19 min (176 atoms, 32 k-points, cell with vacuum) on 16 vCPUs, summing to 71 min.", "r²SCAN single point, 6 runs: from 9 s (22 atoms, 45 k-points) to 66 s (66 atoms, 4 k-points, cell with vacuum) on 4 vCPUs, summing to 2.7 min.", "r²SCAN relaxation in a fixed cell, 4 runs (cell with vacuum): from 47 s (66 atoms, 9 k-points, 9 steps) to 5.5 min (110 atoms, 6 k-points, 11 steps) on 16 vCPUs, summing to 9.6 min.", "r²SCAN single point with band energies, 2 runs (110 atoms, 9 k-points, cell with vacuum): 2.0 min (bands at 14 k-points) and 2.3 min (bands at 16 k-points) on 16 vCPUs (AMD EPYC).", "r²SCAN single point with band energies (22 atoms, 3×3×3 k-mesh, bands at 1 k-point): 5 s on 4 vCPUs (AMD EPYC).", "HSE06 single point with band energies (22 atoms, 3×3×3 k-mesh, bands at 2 k-points): 13 s on 16 vCPUs (AMD EPYC 9R45).", "HSE06 single point, 2 runs (66 atoms, 4 k-points, cell with vacuum): 23 to 53 min each on 16 vCPUs (AMD EPYC).", "Together these used 51 vCPU-hours.", "These runs were for 7 cuts of its faces together."]}}